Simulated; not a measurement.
{"formula": "Sr2CoO2Cl2", "space_group": "I4/mmm", "property": "dielectric response", "method": {"name": "r²SCAN+U (U = 2.3 eV on Co) finite displacements for the vibrations and the Born charges, by forces and Berry phases, and HSE06 perturbation theory for the electronic permittivity, at 0 K, in its magnetic order and averaged over that order's domains", "program": "dft", "known_error": "In our tests of this method on magnetic insulators in which HSE06 gave a value, most of them with a U, the electronic permittivity was typically 5% from the measured one (12 crystals, whose mean errors reached 10%), and the static one typically 7% (15, many measured at room temperature, whose mean errors reached 21%)."}, "notes": ["Perturbation theory here doesn't take r²SCAN with spin, so the electronic permittivity is HSE06's, on the same structure.", "The indices and the reflectance, at normal incidence, hold well below the gap and above the vibrations, and the polarisability is by Clausius and Mossotti's relation. A single permittivity is a mean over directions, and the single index and the reflectance follow from the mean electronic permittivity. The principal indices are listed lowest first, and the birefringence is their spread.", "Tensors have x along a and y in the plane of a and b, and a Born tensor is that of the atom at its site's listed position, with a row for each direction of the field.", "The listed frequencies are harmonic, at Γ and transverse, with each degenerate set given once. Stability away from Γ wasn't calculated.", "The remaining notes are on the crystal's structure and ground state.", "In our tests on oxides, the gap in r²SCAN with a U missed measured ones by 0.5 eV on average, and was about as often too wide as too narrow.", "r²SCAN+U can choose the wrong magnetic order, or give one to a crystal that really has none."], "values": {"static_permittivity": 10.6, "electronic_permittivity": 3.51, "ionic_permittivity": 7.1, "refractive_index": 1.87, "principal_refractive_indices": [1.849, 1.887, 1.887], "birefringence": 0.038, "reflectance_below_the_gap": 0.093, "electronic_polarisability_Å3_per_formula_unit": 13.6, "static_permittivity_tensor": [[10.6, 0, 0], [0, 10.6, 0], [0, 0, 10.7]], "electronic_permittivity_tensor": [[3.56, 0, 0], [0, 3.56, 0], [0, 0, 3.42]], "born_charges_e": [{"site": "Sr", "mean": 2.47, "tensor": [[2.5, 0, 0], [0, 2.5, 0], [0, 0, 2.41]]}, {"site": "Co", "mean": 2.15, "tensor": [[2.58, 0, 0], [0, 2.58, 0], [0, 0, 1.3]]}, {"site": "O", "mean": -2.29, "tensor": [[-2.3, 0, 0], [0, -2.96, 0], [0, 0, -1.6]]}, {"site": "Cl", "mean": -1.27, "tensor": [[-1.17, 0, 0], [0, -1.17, 0], [0, 0, -1.46]]}], "infrared_active_frequencies_cm-1": [135, 140, 144, 171, 291, 361, 515], "permittivity_that_each_adds": [1.62, 0.5, 0.66, 1.63, 2.08, 0.3, 0.3], "other_optical_frequencies_cm-1": [92, 168, 170, 217, 248], "highest_polar_longitudinal_frequency_cm-1": 567}, "structure": {"cell": {"a": 4.057, "c": 15.214}, "sites": [["Sr", "4e", 0, 0, 0.3927], ["Co", "2a", 0, 0, 0], ["O", "4c", 0, 0.5, 0], ["Cl", "4e", 0, 0, 0.1799]], "relaxed_in": "r²SCAN+U (U = 2.3 eV on Co)", "starting_structure": "a calculated one from the Materials Project"}, "ground_state": {"method": "r²SCAN+U", "program": "dft", "energy_above_hull_meV_per_atom": 0, "magnetic_order": "antiferromagnetic"}, "notes_on_the_results": {"notes": ["Of the 7.10 that the ions add to the mean permittivity, 2.08 comes from the vibration at 291 cm⁻¹ (kinetic energy 78% O and 21% Co), 1.63 from that at 171 cm⁻¹ (42% Sr, 41% Co and 13% O) and 1.62 from that at 135 cm⁻¹ (66% Cl and 30% Co). The polar vibrations' mean frequency, weighted by what each adds and taken over inverse squares, is 175 cm⁻¹.", "The lowest optical vibration's kinetic energy is 86% Sr and 14% Cl, and the highest one's 93% O.", "The structure's symmetry forbids piezoelectricity.", "For comparison, the crystal was relaxed again and calculated wholly in PBEsol, with a U of 3.32 eV on Co. Its volume there is 3.1% smaller. Its gap on the k-mesh is then 2.14 eV. That gives a mean electronic permittivity of 4.16 and a static one of 12.0, with the lowest vibration at 89 cm⁻¹. That relaxation, and any run in PBEsol with phonons or Berry phases, count in this record's times, but not in its values."]}, "run_times": {"this_property": ["r²SCAN+U finite-difference Γ-point phonons with their ground state (14 atoms, 75 k-points, spin-polarised): 11 min on 16 vCPUs (AMD EPYC).", "r²SCAN+U single point with Berry-phase polarisation, 6 runs (14 atoms, 5×5×5 k-mesh, spin-polarised): 16 to 43 s each on 4 vCPUs (AMD EPYC), summing to 3.3 min.", "r²SCAN+U single point with Berry-phase polarisation, 5 runs (14 atoms, 5×5×5 k-mesh, spin-polarised): 21 to 50 s each on 16 vCPUs (AMD EPYC), summing to 2.9 min.", "HSE06 single point (14 atoms, 3×3×3 k-mesh, spin-polarised): 97 s on 16 vCPUs (AMD EPYC).", "HSE06 DFPT permittivity and Born charges with their ground state (14 atoms, 3×3×3 k-mesh, further k-points of its own for the field's response, spin-polarised): 2.2 min on 32 vCPUs (AMD EPYC).", "PBEsol+U single point, 5 runs (14 atoms, spin-polarised): from 6 s (24 k-points, light settings) to 21 s (160 k-points) on 4 vCPUs (AMD EPYC), summing to 54 s.", "PBEsol+U search for the lowest filling of the orbitals, 2 runs (14 atoms, 15 k-points, spin-polarised, light settings): 5 to 34 s each on 4 vCPUs (AMD EPYC).", "PBEsol+U relaxation (14 atoms, 36 k-points, spin-polarised, 6 steps): 18 s on 4 vCPUs (AMD EPYC).", "PBEsol+U single point with band energies, 2 runs (14 atoms, 160 k-points, spin-polarised): 12 s (bands at 63 k-points) and 14 s (bands at 42 k-points) on 16 vCPUs (AMD EPYC).", "PBEsol+U single point with band energies (14 atoms, 160 k-points, bands at 17 k-points, spin-polarised): 23 s on 4 vCPUs (AMD EPYC).", "PBEsol+U DFPT Γ-point phonons, permittivity and Born charges with their ground state (14 atoms, 75 k-points, 144-point k-mesh for the field's response in a reduced basis, spin-polarised): 4.8 min on 16 vCPUs (AMD EPYC).", "Together these used 7.1 vCPU-hours."]}}